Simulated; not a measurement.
{"formula": "Fr2VBr6", "space_group": "I4/mmm", "property": "effective masses", "method": {"name": "r²SCAN+U+rVV10 without spin–orbit coupling or phonons, as the bare bands' conductivity masses, averaged over each edge's carriers at 300 K", "program": "The DFT code and BoltzTraP2 26.3.1", "known_error": "We have no test on magnets, whose masses depend strongly on the functional and the U."}, "notes": ["A carrier's mass is the harmonic mean over directions.", "The distance to the next band is the least at one k-point, among the states within 0.1 eV of the edge.", "The masses are averaged over magnetic domains.", "A density-of-states mass is that of one band with both spins which would hold as many carriers.", "Spin–orbit coupling on its heavy atoms can change the masses markedly.", "The moments are held in their order, which a real crystal may have lost at 300 K. Another order, even of nearly the same energy, can halve or double a heavy mass.", "These masses can depend strongly on the U, and with the same U two codes differed by a quarter in one of our tests. Real carriers in such a crystal may hop as small polarons, which are left out.", "Coordinates of k are in the reciprocal axes of the conventional cell.", "The remaining notes are on the crystal's structure and ground state.", "Nearly all the compounds of Fr from which the hull is built are copies of like elements' compounds, so a missing competing phase is likelier than usual.", "In our tests on five chlorides and bromides, the gap in r²SCAN with a U was up to 1.5 eV too narrow.", "r²SCAN+U+rVV10 can choose the wrong magnetic order, or give one to a crystal that really has none.", "A U can give moments to a compound with one d electron that really has none, as it does the metal SrVO₃, and VO₂, whose ions really pair.", "With a U, an order of the d orbitals can distort a crystal far more than it really does."], "caution": "Some of these results are doubtful; see the notes after them.", "structure": {"cell": {"a": 7.529, "c": 10.839}, "sites": [["Fr", "4d", 0, 0.5, 0.25], ["V", "2a", 0, 0, 0], ["Br", "4e", 0, 0, 0.2317], ["Br", "8h", 0.2335, 0.2335, 0]], "relaxed_in": "r²SCAN+U+rVV10 (U = 1 eV on V)", "starting_structure": "a guess, made by putting other elements into another crystal's structure, with its cell estimated from like compounds, by learned potentials and a fit to DFT's volumes"}, "values": {"electron_mass_mₑ": 2.1, "electron_masses_by_direction_mₑ": {"in the ab plane": 1.7, "along c": 4.0}, "electron_density_of_states_mass_mₑ": 1.3, "effective_density_of_conduction_states_at_300_K_per_cm3": 3.6e+19, "conduction_bottom_at": "zone-boundary point k = (0, 0, 1)", "distance_to_the_next_conduction_band_of_its_spin_eV": 0.22, "distance_to_the_conduction_bottom_of_the_other_spin_eV": 0.95, "hole_mass_mₑ": 2.0, "hole_masses_by_direction_mₑ": {"in the ab plane": 2.5, "along c": 1.5}, "hole_density_of_states_mass_mₑ": 4.3, "effective_density_of_valence_states_at_300_K_per_cm3": 2.2e+20, "valence_top_at": "Γ", "distance_to_the_next_valence_band_of_its_spin_eV": 0.0, "distance_to_the_valence_top_of_the_other_spin_eV": 0.01}, "ground_state": {"method": "r²SCAN+U+rVV10", "program": "dft", "energy_above_hull_meV_per_atom": 5, "magnetic_order": "ferromagnetic", "kind_of_order_is_decided_in_this_method": false}, "notes_on_the_results": {"notes": ["The gap of these bands, 0.78 eV, is well under HSE06's, 1.68, but HSE06 can overstate the gaps of such compounds, so either may be the nearer.", "The remaining notes are on the crystal's structure and ground state.", "The crystal's relaxation began in space group Fm-3m with 9 atoms in the primitive cell, and didn't keep that symmetry.", "The magnetic order is undecided, since the lowest states are too close to rank with confidence. The spins lie 7.5 Å or more apart and hardly couple, so they would be paramagnetic at all but the lowest temperatures.", "The gap depends on the order: in r²SCAN+U+rVV10 and on the same k-points, another state, with opposed spins and no net moment, has a gap that is 0.15 eV wider."]}, "run_times": {"this_property": ["r²SCAN+U+rVV10 single point with band energies, 6 runs (9 atoms, 128 k-points, spin-polarised): from 16 s (bands at 40 k-points) to 70 s (bands at 254 k-points) on 16 vCPUs, summing to 4.3 min.", "BoltzTraP2, band interpolation and Boltzmann transport (9 atoms, 15 bands, 520 irreducible k-points): 26 s on 4 vCPUs (AMD EPYC).", "Together these used 70 vCPU-minutes."]}}